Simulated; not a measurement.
{"formula": "BaMnB2O5", "space_group": "P2_1/c", "property": "lattice thermal conductivity", "of": {"temperature_K": 600}, "method": {"name": "the phonons' Boltzmann equation with three-phonon, four-phonon and isotope scattering but none by spins, and wave-like tunnelling between branches, on forces from r²SCAN+U", "program": "The DFT code, phono3py 4.13 and FourPhonon 1.3, with our own scripts for the force constants", "known_error": "In our test of r²SCAN near 300 K on 7 crystals with such strongly damped phonons, it was typically a factor of 1.4 from the measured value, and mostly too low. None of those was a metal or a magnet, or held hydrogen."}, "notes": ["The crystal is taken as perfectly ordered, and any mixing of its elements on one kind of site, as in a solid solution, would usually lower the conductivity, and greatly if their masses differ widely.", "The conductivity is a mean over directions, for the perfect lattice as it is at 0 K, whether or not that survives to this temperature.", "The force constants were fitted to the forces in 70 randomly displaced supercells, with Born charges found by perturbation theory with PBEsol+U, on the crystal as relaxed in that, with a U of 3.9 eV on Mn.", "The forces are those of the antiferromagnetic state that was calculated, at 0 K. Heat that the spins carry is left out, and so is their scattering of phonons. That scattering would lower the lattice's part, above all where the spins are disordered. In our test at 300 K, MnF₂, MnO and MnTe, and NiO and Fe₂O₃ with a U, came out at 0.7 to 1.4 times their measured conductivities, but Cr₂O₃ at 3.4 times.", "The strongest bonds set the cubic forces' share, which says little of a loosely held atom.", "The carriers' medians are weighted by the heat that each mode carries, and that of the free path needn't be the product of the other two. These medians follow whichever modes still carry the heat, so more scattering can raise them.", "Branches are counted from the lowest at each wavevector.", "The phonons' mesh has 125 wavevectors, and a listed mode's share of the heat is that of all its equivalent wavevectors together. The modes nearest Γ also stand for the longer waves that the mesh misses, so their shares, and those of the lowest frequencies, depend on the mesh.", "Tunnelling between branches is in the conductivity, and is left out of the shares of the heat and of the medians.", "The heat capacity and the diffusivity too are the vibrations' alone.", "Wavevectors q are in the reciprocal axes of the conventional cell.", "The remaining notes are on the crystal's structure and ground state.", "In our tests on oxides of divalent Mn or Ni, the gap in r²SCAN with a U was mostly too narrow, by up to 1.8 eV.", "r²SCAN+U can choose the wrong magnetic order, or give one to a crystal that really has none."], "caution": "Some of these results are doubtful; see the notes after them.", "values": {"conductivity_W_per_m_K": 1.4, "conductivity_by_axis_W_per_m_K": {"a": 1.5, "b": 1.5, "c": 1.3}, "principal_conductivities_W_per_m_K": [1.1, 1.5, 1.7], "isotopically_pure_conductivity_W_per_m_K": 1.5, "conductivity_in_100_nm_grains_W_per_m_K": 1.3, "conductivity_by_axis_within_one_100_nm_grain_W_per_m_K": {"a": 1.3, "b": 1.3, "c": 1.2}, "frequency_below_which_heat_is_carried_in_100_nm_grains_cm-1": {"50%": 50, "90%": 155}, "percent_of_heat_by_the_lowest_three_branches_in_100_nm_grains": 75, "lattice_thermal_diffusivity_mm2_per_s": 0.53, "isochoric_heat_capacity_MJ_per_m3_K": 2.71, "heat_carriers": {"median_free_path_nm": 13, "median_speed_km_per_s": 2.6, "median_lifetime_ps": 4.3, "percent_of_heat_capacity_that_carries_half_the_heat": 0.45}, "frequency_below_which_heat_is_carried_cm-1": {"50%": 44, "90%": 125}, "percent_of_heat_by_frequency_cm-1": {"0 to 25": 9, "25 to 50": 46, "50 to 75": 26, "75 to 100": 5, "100 to 125": 4, "125 to 150": 1, "150 to 175": 1, "175 to 200": 1, "200 to 225": 1, "225 to 250": 1, "over 250": 5}, "percent_of_heat_by_branch": {"1": 33, "2": 27, "3": 18, "4": 3, "5": 2, "6": 1, "7 to 108": 16}, "modes_that_carry_the_most_heat": [{"branch": 3, "at": "q = (1/5, 0, 0)", "equivalent_wavevectors": 2, "frequency_cm-1": 43, "speed_km_per_s": 5.2, "lifetime_ps": 8.0, "percent_of_heat": 5.1}, {"branch": 1, "at": "q = (1/5, 0, 0)", "equivalent_wavevectors": 2, "frequency_cm-1": 23, "speed_km_per_s": 2.9, "lifetime_ps": 16, "percent_of_heat": 3.3}, {"branch": 2, "at": "q = (0, 1/5, 0)", "equivalent_wavevectors": 2, "frequency_cm-1": 24, "speed_km_per_s": 3.0, "lifetime_ps": 16, "percent_of_heat": 3.1}, {"branch": 2, "at": "q = (1/5, 0, 0)", "equivalent_wavevectors": 2, "frequency_cm-1": 25, "speed_km_per_s": 3.0, "lifetime_ps": 13, "percent_of_heat": 3.0}, {"branch": 1, "at": "q = (1/5, 1/5, 0)", "equivalent_wavevectors": 4, "frequency_cm-1": 31, "speed_km_per_s": 2.7, "lifetime_ps": 9.7, "percent_of_heat": 3.0}, {"branch": 1, "at": "q = (0, 1/5, 0)", "equivalent_wavevectors": 2, "frequency_cm-1": 22, "speed_km_per_s": 2.7, "lifetime_ps": 18, "percent_of_heat": 2.9}, {"branch": 3, "at": "q = (0, 1/5, 0)", "equivalent_wavevectors": 2, "frequency_cm-1": 44, "speed_km_per_s": 5.0, "lifetime_ps": 5.1, "percent_of_heat": 2.9}, {"branch": 1, "at": "q = (1/5, 0, 1/5)", "equivalent_wavevectors": 2, "frequency_cm-1": 33, "speed_km_per_s": 2.6, "lifetime_ps": 18, "percent_of_heat": 2.9}], "heat_capacity_weighted_anharmonic_linewidth_percent_of_frequency": 5.6, "cubic_forces_at_classical_thermal_displacements_percent_of_harmonic": 20, "four_phonon_percent_of_heat_carrying_phonons_scattering": 13, "tunnelling_percent_of_conductivity": 32}, "structure": {"cell": {"a": 8.294, "b": 8.668, "c": 6.524, "beta": 92.74}, "sites": [["Ba", "4e", 0.1493, 0.0804, 0.224], ["Mn", "4e", 0.4681, 0.6882, 0.4702], ["B", "4e", 0.1792, 0.7171, 0.146], ["B", "4e", 0.2955, 0.0509, 0.6985], ["O", "4e", 0.0455, 0.7019, 0.594], ["O", "4e", 0.1737, 0.5538, 0.1233], ["O", "4e", 0.3232, 0.7183, 0.7188], ["O", "4e", 0.3305, 0.1693, 0.5724], ["O", "4e", 0.3608, 0.0299, 0.8906]], "relaxed_in": "r²SCAN+U (U = 1.7 eV on Mn)", "starting_structure": "a calculated one from the Materials Cloud three-dimensional crystals database, as copied in the data set Massive Atomic Diversity"}, "ground_state": {"method": "r²SCAN+U", "program": "dft", "energy_above_hull_meV_per_atom": 0, "magnetic_order": "antiferromagnetic"}, "notes_on_the_results": {"notes": ["The direction of the lowest principal value lies 37° from c.", "The conductivity would be 11% higher without four-phonon scattering, and unchanged in the relaxation-time approximation.", "Our own correction for the longest sound waves, which phono3py's mesh samples poorly, gives 14% of the conductivity.", "The grains' walls are taken to scatter every phonon. The conductivity in grains includes 0.46 W/(m K) of tunnelling, which was calculated again with the walls' scattering added to the modes' widths. The values by axis within one grain include tunnelling.", "Tunnelling isn't calculated again for the mean values without four-phonon scattering and with one isotope of each element, but is held at 0.46 W/(m K).", "By the fitted force constants, the lowest optical mode at Γ is 76 cm⁻¹, with 75% of its kinetic energy on Ba and 17% on O; and the lowest mode of the waves that double the cell, at q = (0, 1/2, 0), is 49 cm⁻¹, with 56% of its kinetic energy on Ba, 23% on O and 15% on Mn. A mode can be low because its atoms are heavy, so these shares needn't show which atom is held most loosely.", "At 600 K its phonons are strongly damped. Heat then also shifts their frequencies, which is left out, and can change the value by a third or more.", "A separate calculation of its harmonic spectrum, by frozen waves, found no imaginary mode at its own wavevectors."]}, "run_times": {"this_property": ["Drawing of randomly displaced supercells: 4 s on 4 vCPUs (AMD EPYC).", "r²SCAN+U single point, 74 runs (spin-polarised): from 13 s (108 atoms, 2 k-points) to 1.8 min (180 atoms, 4 k-points) on 16 vCPUs, summing to 50 min.", "PBEsol+U single point, 2 runs (36 atoms, spin-polarised): 18 s (24 k-points) and 33 s (90 k-points) on 16 vCPUs (AMD EPYC).", "PBEsol+U relaxation (36 atoms, 24 k-points, spin-polarised, 6 steps): 24 s on 16 vCPUs (AMD EPYC).", "PBEsol+U single point with band energies, 2 runs (36 atoms, 90 k-points, spin-polarised): 44 s (bands at 29 k-points) and 91 s (bands at 107 k-points) on 16 vCPUs (AMD EPYC).", "PBEsol+U DFPT permittivity and Born charges with their ground state (36 atoms, 24 k-points, further k-points of its own for the field's response, spin-polarised): 75 s on 16 vCPUs (AMD EPYC).", "phono3py and FourPhonon, phonon Boltzmann transport with three-phonon scattering and randomly sampled four-phonon processes, after a fit of force constants to given forces (36 atoms, 125 three-phonon q-points): 9.3 min on 16 vCPUs (AMD EPYC).", "Together these used 17 vCPU-hours."]}}